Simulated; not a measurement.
{"formula": "NaZnPO4", "space_group": "P2_1/c", "property": "doping limits", "method": {"name": "r²SCAN supercells of the charged native defects, at one k-point, corrected for their size, and set against HSE06's band edges", "program": "VASP 6.6.1, with our DFT code for the band edges and the permittivity, and pydefect 0.10.1 for the correction", "known_error": "Where two crystals' limits differed by 0.75 eV or more, the one with the lower value had reached the higher measured carrier density in 26 of 26 p-type pairs, mostly against three oxides, and 36 of 47 n-type ones, and in wide gaps the limits can be too hopeful by 0.7 eV or more."}, "notes": ["The limits are from vacancies of Na, Zn, P and O; the vacancy of a whole PO₄ ion; interstitial Na, Zn, P and O; the antisites O on Na, O on Zn, O on P, Na on O, Zn on O, Zn on Na, P on O, P on Na, P on Zn, Na on Zn and Zn on P. Of the sites of O, only three were calculated. Net charges are in brackets, with any spin. With its electrons paired, each is taken at its usual charges, or, if it has none, at growing charges of both signs, up to one that is too great for it, and beyond 4 only as far as its ions' full charges lead. Unpaired electrons are tried where one of those states has a level for them. A listed state needn't be the defect's stable one anywhere in the gap, and at a high charge may include carriers that the host traps beside it. No molecular ion was calculated as an interstitial. The supercell has 112 atoms, and its images lie 12.4 Å apart. There, at one mean-value k-point, away from Γ, VASP relaxed 150 defect structures with PBEsol, and then, with r²SCAN, each defect's best at each charge that it held. A relaxation stops, often at its first step in the second functional, once it is predicted to gain under 4 meV more in the first or 8 meV in the second, and that gain is counted. One that runs out of steps may have up to 50 meV left. The size correction (after Kumagai and Oba) uses a static permittivity of 4.7 to 5.8 by axis.", "A limit is the Fermi level at which the first of these native defects costs nothing, and says nothing of whether a dopant dissolves or is shallow.", "The remaining notes are on the crystal's structure and ground state.", "The gap in r²SCAN is typically 20 to 30% too narrow, by our tests."], "caution": "Some of these results are doubtful; see the notes after them.", "structure": {"cell": {"a": 5.201, "b": 9.957, "c": 8.991, "beta": 124.95}, "sites": [["Na", "4e", 0.2007, 0.1164, 0.4841], ["Zn", "4e", 0.3019, 0.6699, 0.5068], ["P", "4e", 0.4202, 0.0983, 0.2195], ["O", "4e", 0.1126, 0.1265, 0.202], ["O", "4e", 0.3055, 0.6441, 0.087], ["O", "4e", 0.4164, 0.1745, 0.0701], ["O", "4e", 0.4724, 0.553, 0.714]], "relaxed_in": "r²SCAN", "starting_structure": "a calculated one from the Materials Project"}, "values": {"host_band_gap_eV": 5.87, "p_type_limit_above_valence_band_eV": 1.68, "n_type_limit_below_conduction_band_eV": 1.04, "growth_for_these_limits": "the best for each doping", "are_only_lower_bounds": true}, "ground_state": {"method": "r²SCAN", "program": "our DFT code", "energy_above_hull_meV_per_atom": 0, "magnetic_order": "none"}, "notes_on_the_results": {"notes": ["Aligned by the mean electrostatic potential, HSE06's valence-band top lies 0.89 eV below r²SCAN's, and its conduction-band bottom 0.39 eV above r²SCAN's, whose gap is 4.58 eV with the supercell's settings. The chemical potentials are bounded by the crystal's competing phases, calculated in our DFT code with r²SCAN at 0 K, and by O₂ at 1000 K and 1 bar, with free energies from CODATA and the NIST-JANAF tables. Any lower form of its own formula is ignored.", "p-type limit: 1.68 eV, counted from the valence-band top into the gap. With the Fermi level there, interstitial Na (+) costs nothing. This is in the growth that favours p-type doping most, with chemical potentials, counted from the elements at 0 K, of −3.36 eV for Na, −2.65 eV for Zn, −5.51 eV for P and −1.10 eV for O, in equilibrium with O₂ gas at 1000 K and 1 bar, solid Zn₂P₂O₇ from the Materials Project and solid Na₂ZnP₂O₇ from the Materials Project.", "In that growth, with the Fermi level at the valence-band top, the formation energies, in the order in which the donors would pin it, are −1.68 eV for interstitial Na (+), −1.64 eV for Zn on Na (+), −1.85 eV for interstitial Zn (2+), −1.80 eV for P on Zn (3+), −1.80 eV for Na on O (3+), −1.17 eV for the O vacancy (2+), −1.15 eV for Zn on O (4+), −0.35 eV for the PO₄ vacancy (3+), −0.18 eV for P on Na (4+), 0.60 eV for Zn on O (3+, spin 1/2), 0.87 eV for Na on O (2+, spin 1/2), 0.97 eV for Zn on O (2+), 1.24 eV for P on Zn (2+, spin 1/2), 3.27 eV for P on O (5+), 2.12 eV for P on Na (3+, spin 1/2), 2.14 eV for interstitial P (3+), 3.98 eV for P on O (4+, spin 1/2), 2.60 eV for the PO₄ vacancy (2+, spin 1/2), 4.10 eV for P on O (3+), 1.43 eV for interstitial Zn (+, spin 1/2), 1.75 eV for Na on O (+), 3.81 eV for interstitial P (2+, spin 1/2), 5.58 eV for P on O (2+, spin 1/2), 3.55 eV for O on Na (+), 4.50 eV for Zn on O (+, spin 1/2), 5.94 eV for O on Zn (+, spin 1/2), 7.34 eV for P on O (+) and 9.61 eV for O on P (+). Interstitial Na (+) has 6 O at 2.33 to 2.51 Å.", "n-type limit: 1.04 eV, counted from the conduction-band bottom into the gap. With the Fermi level there, the Na vacancy (−) and Na on Zn (−) cost nothing. This is in the growth that favours n-type doping most, with chemical potentials, counted from the elements at 0 K, of −1.71 eV for Na, 0.00 eV for Zn, −0.69 eV for P and −3.38 eV for O, in equilibrium with elemental Zn and solid Zn₃P₂ from the Materials Project.", "In that growth, with the Fermi level at the conduction-band bottom, the formation energies, in the order in which the acceptors would pin it, are −1.04 eV for the Na vacancy (−), −1.04 eV for Na on Zn (−), −1.46 eV for the Zn vacancy (2−), 0.89 eV for O on Na (3−), 0.59 eV for interstitial O (2−), 0.52 eV for P on O (−), 2.76 eV for Zn on P (3−), 3.88 eV for Zn on O (4−), 3.10 eV for Zn on O (3−, spin 1/2), 2.49 eV for O on Na (2−, spin 1/2), 2.52 eV for Zn on O (2−), 3.61 eV for Zn on P (2−, spin 1/2), 3.94 eV for O on Zn (2−), 10.45 eV for O on P (5−), 2.49 eV for the Zn vacancy (−, spin 1/2), 10.22 eV for O on P (4−, spin 1/2), 2.85 eV for interstitial O (−, spin 1/2), 3.09 eV for Zn on O (−, spin 1/2), 10.02 eV for O on P (3−), 4.49 eV for O on Na (−), 10.96 eV for O on P (2−, spin 1/2), 6.64 eV for O on Zn (−, spin 1/2) and 13.81 eV for O on P (−). Where a defect costs more at a greater charge, by these energies it never takes that charge with the Fermi level in the gap. For the P vacancy (5−), O on Zn (4−), a lower form of O on P (5−) and O on P (7−) there is only a rough estimate from PBEsol, by which each would pin the Fermi level later. Around the Na vacancy (−), its 5 nearest O (at first 2.28 to 2.70 Å away) move about 0.1 Å outwards.", "HSE06 often falls short in a gap this wide. DD-RSH-CAM, a hybrid whose exact exchange follows the crystal's screening in r²SCAN, puts the band edges 9.0 eV apart, by our DFT code and without spin–orbit coupling. In oxides that is often 0.5 eV or more too wide. With its edges in place of HSE06's, the same defects would give a p-type limit of 3.91 eV and an n-type limit of 1.94 eV. That can't be trusted across so large a difference, but the limits from HSE06 are probably too hopeful.", "Interstitial P (5+), interstitial P (4+), O on Na (3+), O on Na (2+), O on Zn (2+), O on P (3+), O on P (2+), P on O (7+) and P on O (6+) are left out, since each doesn't hold that charge here, and takes electrons from the valence band or from distant atoms. Na on O (−), P on O (3−) and P on O (2−) are left out, since each doesn't hold that charge here, and gives electrons to the conduction band or to distant atoms. Whether a defect holds a charge was tested only in PBEsol or r²SCAN, so a state that is left out might be held with the Fermi level between r²SCAN's band edge and HSE06's. One of the runs for each of O on Na (3−) and O on P (−) gave no usable energy, so a cheaper form may have been missed. A hole or an electron in a wide orbital that is made of a band's own states is taken to move with that band's edge from r²SCAN to HSE06. The formation energies above include that change, which is 0.89 eV for O on Zn (+, spin 1/2).", "Another form of this crystal is 1 meV per atom lower, so this one may be unstable to a distortion that this supercell can't hold."]}, "run_times": {"this_property": ["Our DFT code, r²SCAN single point (28 atoms, 24 k-points): 13 s on 4 vCPUs (AMD EPYC).", "Our DFT code, HSE06 single point with band energies (28 atoms, 12 k-points, bands at 2 k-points): 97 s on 16 vCPUs (AMD EPYC).", "Our DFT code, r²SCAN single point with band energies (28 atoms, 72 k-points, bands at 4 k-points): 10 s on 16 vCPUs (AMD EPYC).", "Our DFT code, r²SCAN DFPT Γ-point phonons, permittivity and Born charges with their ground state (28 atoms, 24 k-points, further k-points of its own for the field's response): 45 s on 16 vCPUs (AMD EPYC).", "pydefect, finite-size charge corrections, 199 runs: 2 to 4 s each on 4 vCPUs, summing to 7.7 min.", "Our DFT code, r²SCAN DFPT permittivity and Born charges with their ground state (28 atoms, 24 k-points, further k-points of its own for the field's response): 23 s on 16 vCPUs (AMD EPYC).", "Our DFT code, RPA@r²SCAN dielectric matrix at one q-point with its ground state (28 atoms, 2 k-points, 1,592 empty bands, 150 eV screening cutoff): 53 s on 16 vCPUs (Intel Xeon).", "Our DFT code, DD-RSH-CAM single point (28 atoms, 12 k-points): 89 s on 16 vCPUs (Intel Xeon).", "Our DFT code, DD-RSH-CAM's screened stand-in single point with band energies (28 atoms, 12 k-points, bands at 2 k-points): 89 s on 16 vCPUs (AMD EPYC).", "Its runs, timed or not, include those on the perfect crystal, and any on an element, but not those behind its hull of competing phases."]}}